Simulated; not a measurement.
{"formula": "Au3SiBi", "space_group": "Pmn2_1", "property": "orbital make-up of the electronic states", "method": {"name": "r²SCAN, with Löwdin's projections of the states", "program": "our DFT code", "known_error": "In our tests on 61 crystals, our DFT code and VASP agreed within 0.05 eV on a centre and 1 point on a share nine times in ten, but another choice of orbitals often changes a share by 10 to 60% of itself, and typically moves a centre by 0.1 eV, or by 0.3 for an early metal's d and 0.7 for a metal's p."}, "notes": ["Our DFT code projects the states on free atoms' orbitals, made orthogonal by Löwdin's method, and our own script averages over energy, so counts and shares are approximate.", "A shell's centre is the mean energy of the middle 80% of its filled states, over all its element's atoms, and its marks are the means around their 10% and 90% points. Its count includes its share of the bonds, so a formally empty shell has one too.", "Energies are from the Fermi level, and states are counted down to −12 eV, or −17 for Si 3p, Bi 6s and Bi 6p. A shell may have gaps between its marks, so its centre is a mean and needn't be a level. Weight in a distant band can pull a mark far out, and the centre too.", "Densities of states are of both spins, and are converged to about 5%, except beside narrow peaks and in dips. Those at the Fermi level are averaged over about 0.1 eV, so beside a steep edge they take in its tail.", "The rest of the states lies in shells that aren't named, such as most elements' outer s, or in no orbital, as between the atoms. Most metals' empty p shells aren't projected on, so their neighbours' counts and shares take in part of that weight.", "These states are calculated without spin–orbit coupling, which would split Au 5d and Bi 6p."], "values": {"filled_shells": {"Au 5d": {"electrons_per_atom": 9.6, "centre_eV": -4.83, "lower_mark_eV": -6.4, "upper_mark_eV": -3.3}, "Si 3p": {"electrons_per_atom": 3.1, "centre_eV": -4.04, "lower_mark_eV": -7.9, "upper_mark_eV": -0.8}, "Bi 6s": {"electrons_per_atom": 1.9, "centre_eV": -11.02, "lower_mark_eV": -12.4, "upper_mark_eV": -4.3}, "Bi 6p": {"electrons_per_atom": 3.0, "centre_eV": -3.42, "lower_mark_eV": -6.9, "upper_mark_eV": -0.6}}, "states_at_the_fermi_level_per_eV_per_atom": 0.21, "mean_states_per_eV_per_atom_in_ranges_from_the_fermi_level": {"−1.5 to 0 eV": 0.37, "−0.3 to 0 eV": 0.22, "0 to 0.3 eV": 0.23, "0 to 1.5 eV": 0.37}, "shares_at_the_fermi_level_percent": {"Bi 6p": 39, "Si 3p": 19, "Au 5d": 14, "Bi 6s": 1, "the rest": 27}, "states_at_the_fermi_level_per_eV_per_atom_of_its_element": {"Au 5d": 0.05, "Si 3p": 0.2, "Bi 6s": 0.008, "Bi 6p": 0.41}}, "structure": {"cell": {"a": 5.771, "b": 6.083, "c": 6.193}, "sites": [["Au", "2a", 0, 0.0821, 0], ["Au", "4b", 0.245, 0.5378, 0.4032], ["Si", "2a", 0, 0.7097, 0.1162], ["Bi", "2a", 0, 0.118, 0.5081]], "relaxed_in": "r²SCAN", "starting_structure": "a calculated one from the Alexandria database"}, "ground_state": {"method": "r²SCAN", "program": "our DFT code", "energy_above_hull_meV_per_atom": 55, "magnetic_order": "none"}, "notes_on_the_results": {"notes": ["Within 1.5 eV of the Fermi level the density of states, per eV and atom and averaged over about 0.1 eV, is highest (0.51) at −1.40 eV. Within 1.5 eV of the Fermi level it is lowest (0.21) at −0.05 eV."]}, "run_times": {"this_property": ["Our DFT code, r²SCAN single point with density of states (10 atoms, 6×6×6 k-mesh, 1,452-point k-mesh for the density of states): 1.7 min on 16 vCPUs (Intel Xeon)."]}}